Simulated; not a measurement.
{"formula": "La4YIn", "space_group": "P2_1/m", "property": "magnetic moments under pressure", "method": {"name": "r²SCAN, from cells of slightly less and more volume with the shape and atoms relaxed, at 0 K", "program": "dft", "known_error": "In our tests of r²SCAN on three strongly magnetic metals, the net moment's fall with pressure was within 12% of the measured one in two of them, but three times too small in YFe₂, and in 29 crystals whose d ln m/d ln V was 1 or more, another meta-GGA found no magnetic order in half, and typically differed by a factor of two in the rest."}, "caution": "Some of these results are doubtful; see the notes after them.", "values": {"log_moment_slope_with_log_volume": null, "hydrostatic_bulk_modulus_GPa": 32.8}, "structure": {"cell": {"a": 6.36, "b": 7.134, "c": 9.18, "beta": 105.53}, "sites": [["La", "2a", 0, 0, 0], ["La", "2e", 0.4647, 0.25, 0.0073], ["La", "4f", 0.2129, 0.5018, 0.6503], ["Y", "2e", 0.6933, 0.25, 0.6664], ["In", "2e", 0.2854, 0.25, 0.3434]], "relaxed_in": "r²SCAN", "starting_structure": "a calculated one from the Alexandria database"}, "ground_state": {"method": "r²SCAN", "program": "dft", "energy_above_hull_meV_per_atom": 54, "magnetic_order": "ferromagnetic", "kind_of_order_is_decided_in_this_method": false}, "notes_on_the_results": {"notes": ["With 2% less and more volume (steps of 0.02 in ln V), and the shape and atoms relaxed, in the same magnetic order, the pressure changes by +0.67 and −0.64 GPa, which is a bulk modulus of 32.8 GPa. Each 1% of volume changes a by 0.32%, b by 0.36% and c by 0.31%, and the angles too.", "The integral of the spin density's size, which is 0.16 μB per atom, changes by −10.66% when squeezed and by +5.04% when stretched. Those make no single slope, as where the spin state changes. The squeezed side alone gives a d ln m/d ln V of 5.33 and the stretched side 2.52, and neither counts as a result.", "The remaining notes are on the crystal's structure and ground state.", "The magnetic order is undecided, since the lowest states are too close to rank with confidence. DFT often gives a metal weak moments that the real one lacks, so this one's may not be real."]}, "run_times": {"this_property": ["r²SCAN relaxation in a fixed cell, 9 runs (12 atoms, 224 k-points, spin-polarised): from 1.8 min (1 step) to 6.8 min (4 steps) on 16 vCPUs (Intel Xeon), summing to 45 min."]}}